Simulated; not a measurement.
{"formula": "RbMnSn2Br8", "space_group": "P-1", "property": "magnetic ground state among collinear orders", "method": {"name": "r²SCAN+U+rVV10 (U = 1.7 eV on Mn)", "program": "dft", "known_error": "On oxides and halides with a U in our tests, it told rightly whether a magnet has a net moment or is an antiferromagnet in 158 of 184, missed measured ordered moments by 0.3 μB on average, and gave an order to 10 of 11 that really have none. Its competing phases and elements may have used any of our builds. Put on one zero, their energies agreed within 0.13 meV per atom in nine of ten, but about one magnetic run in fifty ended in another state."}, "notes": ["The moments are spins alone, and a site's is that within a sphere whose radius is about 0.4 of its atom's shortest bond.", "A label such as Br1 counts that element's sites, in the structure's order.", "The values with spin–orbit coupling rest on a further run, with no atom moved and the spins started along c. All the others leave it out."], "caution": "Some of these results are doubtful; see the notes after them.", "values": {"magnetic_order": "antiferromagnetic", "kind_of_order_is_decided_in_this_method": false, "net_moment_μB_per_formula_unit": 0.0, "site_moments_μB": {"Mn": [4.35, -4.35], "Sn": [0.06, -0.06], "Br1": [0.05, -0.05], "Br2": [0.04, -0.04], "Br3": [0.08, -0.08]}, "with_spin_orbit": {"sizes_of_spin_moments_μB": {"Mn": 4.35}}, "without_it_on_the_same_k_points": {"sizes_of_spin_moments_μB": {"Mn": 4.34}}, "list_of_orders": [{"order": "the ground state's order (spins opposed in none of the Mn–Mn pairs at 6.75 Å, all at 7.12 Å and all at 8.73 Å)", "energy_meV_per_magnetic_atom": -1.4}, {"order": "parallel spins", "energy_meV_per_magnetic_atom": 0}, {"order": "spins opposed in none of the Mn–Mn pairs at 6.75 Å, none at 7.12 Å and all at 8.73 Å", "energy_meV_per_magnetic_atom": 8.4}, {"order": "spins opposed in none of the Mn–Mn pairs at 6.75 Å, all at 7.12 Å and none at 8.73 Å", "energy_meV_per_magnetic_atom": 13.7}, {"order": "spins opposed in all of the Mn–Mn pairs at 6.75 Å, all at 7.12 Å and none at 8.73 Å", "energy_meV_per_magnetic_atom": 23}]}, "structure": {"cell": {"a": 6.746, "b": 7.116, "c": 8.735, "alpha": 82.24, "beta": 70.75, "gamma": 90.67}, "sites": [["Rb", "1a", 0, 0, 0], ["Mn", "1b", 0, 0, 0.5], ["Sn", "2i", 0.4637, 0.3972, 0.2585], ["Br", "2i", 0.1482, 0.2837, 0.5852], ["Br", "2i", 0.2168, 0.7767, 0.6381], ["Br", "2i", 0.2261, 0.5591, 0.059], ["Br", "2i", 0.3484, 0.0533, 0.2118]], "relaxed_in": "r²SCAN+U+rVV10 (U = 1.7 eV on Mn)", "starting_structure": "a calculated one from the Alexandria database"}, "ground_state": {"method": "r²SCAN+U+rVV10", "program": "dft", "energy_above_hull_meV_per_atom": 124}, "notes_on_the_results": {"notes": ["By their coarse meshes of k-points, the list's energies can be several meV off.", "The magnetic order is undecided, since the lowest states are too close to rank with confidence. One of them has a net moment of 4.0 μB per formula unit, and the values are for another. Spins are parallel out to 6.75 Å, and opposed in all of the Mn–Mn pairs at 7.12 Å and in all at 8.73 Å. The spins form alternating (011) layers, 5.8 Å apart. With its spins parallel, the net moment is 4.00 μB per formula unit, which counts the spin outside the spheres too.", "This is the lowest state found from 13 collinear starts. The list's distances and energies, per Mn, are from rougher runs with fewer k-points, on the structure relaxed from parallel spins. With the full k-points, and relaxed only where that promised a gain, this state lies 1.1 meV per Mn below parallel spins. Relaxing this order promised next to no gain, so its structure is the one to which the parallel start relaxed. The list leaves out further states, from +16.1 up.", "The electrons with a U may settle in several states, and this is the lowest that a search found in this cell.", "The ground state's Fermi level lies about 0.3 eV below a gap of about 2.8 eV, with 2 holes between them for every 24 atoms.", "The crystal comes out as a metal with its U, which suits insulators: a U favours moments, and an order of charges or orbitals that would open a gap can be missed."]}}